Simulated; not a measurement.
{"formula": "AgFeO4", "space_group": "P-1", "property": "electric field gradients and quadrupole couplings", "method": {"name": "r²SCAN+U (U = 2.5 eV on Fe)", "program": "dft", "known_error": "In our tests on 74 crystals, none a known magnet or with a U, 83 quadrupole couplings lay typically 10% from the measured ones, but small ones can be far off, and in four salts with nearly degenerate d orbitals Fe's Mössbauer splittings were mostly 1.6 to 3 times too large."}, "notes": ["The gradients are for atoms at rest. Vzz is the tensor's principal value of largest size. A coupling is the size of eQVzz/h, for the isotope's tabulated quadrupole moment Q (Stone, IAEA, INDC(NDS)-0833, 2021). A site's number counts its element's sites in the structure's order.", "The gradients are those of the magnetic state, whose order, uneven filling of the orbitals or slight distortion can give a site a gradient or an asymmetry that the structure's symmetry forbids. Where it makes a site's atoms differ, the largest is given. An NQR line leaves out the hyperfine field of that order, which would split it.", "The remaining notes are on the crystal's structure and ground state.", "In our tests on oxides, the gap in r²SCAN with a U missed measured ones by 0.5 eV on average, and was about as often too wide as too narrow.", "r²SCAN+U can choose the wrong magnetic order, or give one to a crystal that really has none."], "caution": "The crystal's structure or ground state is in some doubt; see the notes after the results.", "structure": {"cell": {"a": 4.753, "b": 5.1, "c": 6.334, "alpha": 84.99, "beta": 69.23, "gamma": 88.33}, "sites": [["Ag", "2i", 0.1777, 0.3756, 0.1474], ["Fe", "2i", 0.4823, 0.2353, 0.6027], ["O", "2i", 0.053, 0.9625, 0.9012], ["O", "2i", 0.2254, 0.5256, 0.6144], ["O", "2i", 0.3232, 0.0768, 0.4179], ["O", "2i", 0.4489, 0.698, 0.1345]], "relaxed_in": "r²SCAN+U (U = 2.5 eV on Fe)", "starting_structure": "a calculated one from the Alexandria database"}, "values": {"sites": {"Ag": {"Vzz_1e21_V_per_m2": 8.5, "asymmetry": 0.61}, "Fe": {"Vzz_1e21_V_per_m2": 5.74, "asymmetry": 0.47}, "O1": {"Vzz_1e21_V_per_m2": 18.2, "asymmetry": 0.23, "Vzz_axis": "towards a neighbouring O", "isotope": "17O", "quadrupole_coupling_size_MHz": 11.3, "highest_NQR_line_MHz": 3.34}, "O2": {"Vzz_1e21_V_per_m2": -10.4, "asymmetry": 0.71, "Vzz_axis": "at 87° to its shortest bond (to Fe)", "isotope": "17O", "quadrupole_coupling_size_MHz": 6.43, "highest_NQR_line_MHz": 1.79}, "O3": {"Vzz_1e21_V_per_m2": -7.76, "asymmetry": 0.22, "Vzz_axis": "at 89° to its shortest bond (to Fe)", "isotope": "17O", "quadrupole_coupling_size_MHz": 4.8, "highest_NQR_line_MHz": 1.43}, "O4": {"Vzz_1e21_V_per_m2": -11.6, "asymmetry": 0.14, "Vzz_axis": "at 70° to its shortest bond (to Fe)", "isotope": "17O", "quadrupole_coupling_size_MHz": 7.18, "highest_NQR_line_MHz": 2.14}}}, "ground_state": {"method": "r²SCAN+U", "program": "dft", "energy_above_hull_meV_per_atom": 170, "magnetic_order": "antiferromagnetic"}, "notes_on_the_results": {"notes": ["By Löwdin's projections, O1's p orbital along the axis of Vzz holds 1.14 electrons, and the two across it 1.59 each on average; O2's p orbital along the axis of Vzz holds 1.83 electrons, and the two across it 1.60 each on average; O4's p orbital along the axis of Vzz holds 1.83 electrons, and the two across it 1.56 each on average. These counts move charge from anions to cations, so they compare only between sites with like neighbours, and to about 0.03 electron. In our tests such counts followed large changes of a gradient, but not always those of about 10%.", "The remaining notes are on the crystal's structure and ground state.", "The crystal holds O₂ or O₃ units that are hardly reduced. They gain from oxygen's fitted energy without having reacted, so it looks more stable than it is.", "The electrons with a U may settle in several states, and this is the lowest that a search found in this cell."]}, "run_times": {"this_property": ["r²SCAN+U single point with electric field gradients (24 atoms, 350 k-points, spin-polarised): 3.5 min on 16 vCPUs (Intel Xeon).", "r²SCAN+U single point (24 atoms, 350 k-points, spin-polarised): 3.1 min on 16 vCPUs (Intel Xeon).", "Together these used 1.8 vCPU-hours."]}}